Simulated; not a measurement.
{"formula": "Na3CrH7", "space_group": "Cm", "property": "electric field gradients and quadrupole couplings", "method": {"name": "r²SCAN", "program": "dft", "known_error": "In our tests on 74 crystals, none a known magnet or with a U, 83 quadrupole couplings lay typically 10% from the measured ones, but small ones can be far off, and in four salts with nearly degenerate d orbitals Fe's Mössbauer splittings were mostly 1.6 to 3 times too large."}, "notes": ["The gradients are for atoms at rest. Vzz is the tensor's principal value of largest size. A coupling is the size of eQVzz/h, for the isotope's tabulated quadrupole moment Q (Stone, IAEA, INDC(NDS)-0833, 2021). A site's number counts its element's sites in the structure's order.", "The gradients are those of the magnetic state, whose order, uneven filling of the orbitals or slight distortion can give a site a gradient or an asymmetry that the structure's symmetry forbids. Where it makes a site's atoms differ, the largest is given. An NQR line leaves out the hyperfine field of that order, which would split it.", "Our tests had no ²H.", "The remaining notes are on the crystal's structure and ground state.", "r²SCAN can choose the wrong magnetic order, or give one to a crystal that really has none."], "caution": "The crystal's structure or ground state is in some doubt; see the notes after the results.", "structure": {"cell": {"a": 7.519, "b": 7.734, "c": 5.337, "beta": 133.93}, "sites": [["Na", "2a", 0, 0, 0], ["Na", "4b", 0.0214, 0.2566, 0.5096], ["Cr", "2a", 0.5173, 0, 0.9888], ["H", "2a", 0.259, 0, 0.9118], ["H", "2a", 0.3348, 0, 0.5474], ["H", "2a", 0.7008, 0, 0.4322], ["H", "4b", 0.2159, 0.3818, 0.0313], ["H", "4b", 0.4514, 0.2071, 0.9722]], "relaxed_in": "r²SCAN", "starting_structure": "a calculated one from the Alexandria database"}, "values": {"sites": {"Na1": {"Vzz_1e21_V_per_m2": -0.51, "asymmetry": 0.27, "Vzz_axis": "towards a neighbouring H", "isotope": "23Na", "quadrupole_coupling_size_MHz": 1.28, "highest_NQR_line_MHz": 0.648}, "Na2": {"Vzz_1e21_V_per_m2": -0.61, "asymmetry": 0.63, "Vzz_axis": "at 15° to the line to its nearest atom, an H", "isotope": "23Na", "quadrupole_coupling_size_MHz": 1.54, "highest_NQR_line_MHz": 0.822}, "Cr": {"Vzz_1e21_V_per_m2": 3.43, "asymmetry": 0.04, "isotope": "53Cr", "quadrupole_coupling_size_MHz": 12.4, "highest_NQR_line_MHz": 6.22}, "H1": {"Vzz_1e21_V_per_m2": 0.89, "asymmetry": 0.1, "isotope": "2H", "quadrupole_coupling_size_MHz": 0.061, "highest_NQR_line_MHz": 0.048}, "H2": {"Vzz_1e21_V_per_m2": 0.83, "asymmetry": 0.02, "isotope": "2H", "quadrupole_coupling_size_MHz": 0.057, "highest_NQR_line_MHz": 0.043}, "H3": {"Vzz_1e21_V_per_m2": 0.83, "asymmetry": 0.02, "isotope": "2H", "quadrupole_coupling_size_MHz": 0.058, "highest_NQR_line_MHz": 0.043}, "H4": {"Vzz_1e21_V_per_m2": 0.94, "asymmetry": 0.37, "isotope": "2H", "quadrupole_coupling_size_MHz": 0.065, "highest_NQR_line_MHz": 0.055}, "H5": {"Vzz_1e21_V_per_m2": 0.94, "asymmetry": 0.19, "isotope": "2H", "quadrupole_coupling_size_MHz": 0.065, "highest_NQR_line_MHz": 0.052}}}, "ground_state": {"method": "r²SCAN", "program": "dft", "energy_above_hull_meV_per_atom": 34, "magnetic_order": "antiferromagnetic"}, "notes_on_the_results": {"notes": ["The remaining notes are on the crystal's structure and ground state.", "Another structure of this formula, one built by analogy with a form of Na₃RuH₇, in space group P4_2/mnm, lies 18 meV per atom below the crystal.", "Without a U, the gap in r²SCAN of a compound with moments on an open d shell can be several times too narrow."]}, "run_times": {"this_property": ["r²SCAN single point with electric field gradients (22 atoms, 180 k-points, spin-polarised): 26 s on 16 vCPUs (Intel Xeon)."]}}